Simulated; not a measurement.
{"material": "Co(0001) on Al-ended LiAlO₂(101) (γ-LiAlO₂ structure)", "family": "metal films on oxides and halides", "design": {"metal": "Co(0001)", "substrate": "LiAlO2(101):Al"}, "interface": "Co(0001) on Al-ended LiAlO₂(101) (γ-LiAlO₂ structure)", "metal_structure": "hcp", "model": "A clean film on a clean face, at 0 K. It is strained to a common cell with at least six of its atoms to a layer, and never to a smaller one or a multiple of that, even where the two lattices match, so it usually meets the face at many different sites. The work of adhesion is the work to part them, or twice the metal's surface energy if that is less. The contact angle follows from it by the Young–Dupré equation.", "method": "r²SCAN+rVV10 with PAW at 450 eV, in the DFT code. The learned potential PET-MAD searched for the face's reconstruction and the film's placing, and DFT relaxed the lowest that it found, with the ceramic's lower half held and the film's outer layers rigid. There is no dipole correction. Each material's crystal and surface energy, and an insulator's band edges, were calculated once beforehand, and aren't among this design's timed runs.", "check_against_measurements": {"summary": "The work of adhesion was compared with published wetting, mostly read at second hand (Harding 1970, Ogino 1973, Li 1992, Gladkikh 2015, and others). Nearly all is of liquid drops, whose works were divided by 0.78, the median ratio of the liquids' measured tensions to the calculated surface energies. On 46 pairs, changes were 0.73 J/m² off, against 0.84 for predicting none, but changes of substrate alone were no better than predicting none, and Fe, Co and Ni on silica came out about 1 J/m² too low. So the least change is supported only for a change of metal. A single contact angle, fitted to all pairs, does better, at 0.60. Pairs that reacted in the laboratory were left out, though some are allowed here, such as Ti on MgO. The angle was not scored, and the height and the barrier are unchecked. Three pairs that were found later, on Y₂O₃ and BaTiO₃, were missed by 0.4 to 0.6 J/m², and leave those figures nearly as they are. Only 16 of the listed crystals were compared, so the rest are unchecked, as are films of Sb, Bi and compounds.", "properties": {"work of adhesion": {"bar": "missed, with an error in a change of 0.73 J/m² where at most 0.45 was allowed, and 73% of signs right where 80% were needed", "least_change_taken_as_resolved": "0.8 J/m²"}}, "failed": {"a work of adhesion's change between two substrates": "an error in a change of 0.68 J/m², against a bar of 0.45 and 0.60 for predicting no change"}}, "warnings": ["This face's ending names its highest atoms, or an ionic crystal's highest cation, which needn't make up its whole outer plane.", "The pair was screened for reactions by a potential with no spin, which can miss this metal's."], "work_of_adhesion_J_per_m2": 1.61, "work_to_part_J_per_m2": 1.61, "work_to_part_before_sides_relax_J_per_m2": 2.73, "work_to_part_by_PET_MAD_J_per_m2": 1.62, "given_back_as_sides_relax_J_per_m2": {"film": 0.25, "ceramic": 0.86}, "contact_angle_degrees": 112, "metal_surface_energy_J_per_m2": 2.55, "ceramic_surface_energy_mean_of_both_faces_J_per_m2": 1.73, "first_layer_above_highest_ceramic_atom_angstrom": 1.59, "first_layer_to_nearest_ceramic_atom": {"Co–O": {"least_angstrom": 2.01, "mean_angstrom": 2.54, "film_atoms": 8, "film_atoms_near_the_least": 5, "near_means_within_angstrom": 0.35}, "Co–Al": {"least_angstrom": 2.37, "mean_angstrom": 2.84, "film_atoms": 8, "film_atoms_near_the_least": 3, "near_means_within_angstrom": 0.35}, "Co–Li": {"least_angstrom": 3.55, "mean_angstrom": 4.48, "film_atoms": 8, "film_atoms_near_the_least": 1, "near_means_within_angstrom": 0.35}}, "in_the_top_angstrom_of_a_cell_of_the_bare_face": "3 O and 1 Al", "area_angstrom2": 41.6, "film_principal_strains": [0.0433, -0.0535], "angle_as_laid_between_film_shortest_in_plane_bond_and_face_shortest_repeat_degrees": 0.0, "k_mesh": [5, 3, 1], "electron_barrier_with_HSE06_edges_eV": 3.23, "ceramic_HSE06_gap_on_its_mesh_eV": 6.59, "barrier_range_over_the_middle_atoms_eV": 0.65, "barrier_definition": "The bulk's HSE06 conduction edge, lined up on the electrostatic potential at the slab's middle atoms, less the slab's r²SCAN+rVV10 Fermi level. The range is the span of those atoms' line-ups. That span is between single sites of a thin, relaxed slab, and isn't the mean's error. In 173 test designs the innermost atoms alone moved the mean by at most about 0.25 eV.", "bulk_HSE06_and_r2SCAN_edges_seconds_on_16_CPUs": 29, "crystals": ["LiAlO₂ is indexed in P41212, with a = 5.143 Å, c = 6.233 Å, as DFT relaxed it. It started from the Crystallography Open Database's entry 4002659, which PET-MAD relaxed first."], "structure_relaxed_by_PET_MAD": {"cell_angstrom": [[0.0, -5.143, 0.0], [8.081, 0.0, 0.0], [0.0, 0.0, 30.093]], "elements": ["O", "Al", "O", "O", "Al", "Al", "O", "O", "Al", "O", "Li", "O", "Li", "Li", "O", "Li", "O", "Al", "O", "O", "Al", "Al", "O", "O", "Al", "O", "Li", "O", "Li", "Li", "O", "Li", "O", "Al", "O", "O", "Al", "Al", "O", "O", "Al", "O", "Li", "O", "Li", "Li", "O", "Li", "Co", "Co", "Co", "Co", "Co", "Co", "Co", "Co", "Co", "Co", "Co", "Co", "Co", "Co", "Co", "Co", "Co", "Co", "Co", "Co", "Co", "Co", "Co", "Co", "Co", "Co", "Co", "Co", "Co", "Co", "Co", "Co"], "positions_angstrom": [[3.119, -1.356, 17.25], [1.425, -0.725, 16.803], [1.735, -4.148, 16.626], [5.798, -0.91, 16.49], [6.016, -4.253, 16.507], [4.333, -1.753, 15.962], [4.667, -3.433, 15.75], [0.791, -1.613, 15.464], [0.792, -3.373, 15.361], [7.28, -4.08, 15.26], [7.171, -0.925, 14.951], [3.724, -1.074, 14.461], [3.521, -4.207, 14.472], [1.979, -1.615, 13.838], [1.749, -3.615, 13.906], [6.318, -3.512, 13.554], [6.352, -1.476, 13.293], [4.722, -0.89, 13.004], [4.71, -4.29, 12.784], [0.958, -0.85, 12.419], [1.155, -4.238, 12.38], [7.546, -1.674, 11.998], [7.739, -3.426, 11.972], [3.998, -1.718, 11.636], [4.003, -3.472, 11.402], [2.381, -4.076, 11.124], [2.348, -0.959, 10.96], [6.989, -1.081, 10.438], [6.842, -4.16, 10.406], [5.18, -1.602, 9.969], [5.033, -3.651, 9.987], [1.597, -3.51, 9.478], [1.565, -1.52, 9.306], [8.032, -0.891, 9.026], [8.052, -4.273, 8.824], [4.24, -0.852, 8.418], [4.511, -4.228, 8.41], [2.741, -1.69, 7.976], [3.009, -3.438, 7.983], [7.33, -1.665, 7.586], [7.399, -3.447, 7.369], [5.776, -4.098, 7.212], [5.678, -0.898, 7.146], [2.056, -1.148, 6.477], [2.047, -4.483, 6.793], [1.503, -2.562, 5.5], [0.414, -3.87, 6.081], [0.271, -0.589, 6.254], [5.941, -6.45, 18.48], [5.99, -3.94, 18.839], [3.91, -5.189, 18.739], [1.921, -6.608, 18.902], [3.94, -2.735, 18.752], [1.802, -3.931, 18.616], [7.959, -5.293, 18.774], [7.917, -2.601, 18.736], [6.51, -5.289, 20.662], [6.51, -2.587, 20.635], [4.514, -3.965, 20.618], [2.474, -5.192, 20.671], [4.471, -6.526, 20.634], [2.5, -2.767, 20.697], [8.508, -3.935, 20.624], [8.564, -6.543, 20.655], [5.895, -6.529, 22.589], [5.895, -3.958, 22.589], [3.874, -5.244, 22.589], [1.854, -6.529, 22.589], [3.874, -2.672, 22.589], [1.854, -3.958, 22.589], [7.915, -5.244, 22.589], [7.915, -2.672, 22.589], [6.568, -5.244, 24.593], [6.568, -2.672, 24.593], [4.548, -3.958, 24.593], [2.528, -5.244, 24.593], [4.548, -6.529, 24.593], [2.528, -2.672, 24.593], [8.588, -3.958, 24.593], [8.588, -6.529, 24.593]]}, "structure_relaxed_by_DFT": {"cell_angstrom": [[0.0, -5.143, 0.0], [8.081, 0.0, 0.0], [0.0, 0.0, 30.093]], "elements": ["O", "Al", "O", "O", "Al", "Al", "O", "O", "Al", "O", "Li", "O", "Li", "Li", "O", "Li", "O", "Al", "O", "O", "Al", "Al", "O", "O", "Al", "O", "Li", "O", "Li", "Li", "O", "Li", "O", "Al", "O", "O", "Al", "Al", "O", "O", "Al", "O", "Li", "O", "Li", "Li", "O", "Li", "Co", "Co", "Co", "Co", "Co", "Co", "Co", "Co", "Co", "Co", "Co", "Co", "Co", "Co", "Co", "Co", "Co", "Co", "Co", "Co", "Co", "Co", "Co", "Co", "Co", "Co", "Co", "Co", "Co", "Co", "Co", "Co"], "positions_angstrom": [[3.285, -1.419, 17.217], [1.625, -0.8, 16.807], [1.8, -4.214, 16.65], [5.907, -0.922, 16.366], [6.081, -4.271, 16.47], [4.429, -1.768, 15.884], [4.747, -3.453, 15.704], [0.889, -1.657, 15.509], [0.884, -3.415, 15.376], [7.364, -4.086, 15.254], [7.292, -0.921, 14.903], [3.755, -1.08, 14.429], [3.579, -4.221, 14.441], [2.017, -1.638, 13.826], [1.808, -3.634, 13.9], [6.342, -3.506, 13.567], [6.374, -1.478, 13.286], [4.752, -0.887, 12.975], [4.734, -4.286, 12.774], [0.969, -0.859, 12.431], [1.168, -4.247, 12.387], [7.561, -1.681, 11.988], [7.754, -3.434, 11.981], [4.005, -1.716, 11.624], [4.003, -3.472, 11.402], [2.381, -4.076, 11.124], [2.348, -0.959, 10.96], [6.989, -1.081, 10.438], [6.842, -4.16, 10.406], [5.18, -1.602, 9.969], [5.033, -3.651, 9.987], [1.597, -3.51, 9.478], [1.565, -1.52, 9.306], [8.032, -0.891, 9.026], [8.052, -4.273, 8.824], [4.24, -0.852, 8.418], [4.511, -4.228, 8.41], [2.741, -1.69, 7.976], [3.009, -3.438, 7.983], [7.33, -1.665, 7.586], [7.399, -3.447, 7.369], [5.776, -4.098, 7.212], [5.678, -0.898, 7.146], [2.056, -1.148, 6.477], [2.047, -4.483, 6.793], [1.503, -2.562, 5.5], [0.414, -3.87, 6.081], [0.271, -0.589, 6.254], [6.299, -6.558, 18.278], [6.235, -3.952, 18.917], [4.27, -5.344, 18.874], [2.165, -6.636, 19.008], [4.277, -2.699, 18.871], [2.122, -4.012, 18.668], [8.206, -5.337, 18.936], [8.206, -2.699, 18.926], [6.186, -5.41, 20.762], [6.187, -2.65, 20.853], [4.223, -4.013, 20.868], [2.157, -5.226, 20.838], [4.103, -6.591, 20.903], [2.156, -2.813, 20.883], [8.15, -4.019, 20.907], [8.27, -6.594, 20.933], [6.382, -6.596, 22.923], [6.382, -4.025, 22.923], [4.362, -5.311, 22.923], [2.341, -6.596, 22.923], [4.362, -2.74, 22.923], [2.341, -4.025, 22.923], [8.402, -5.311, 22.923], [8.402, -2.74, 22.923], [7.055, -5.311, 24.927], [7.055, -2.74, 24.927], [5.035, -4.025, 24.927], [3.015, -5.311, 24.927], [5.035, -6.596, 24.927], [3.015, -2.74, 24.927], [9.075, -4.025, 24.927], [9.075, -6.596, 24.927]]}, "run_times": ["search of a film's placings with PET-MAD (80 atoms): 90 s on 16 vCPUs (AMD EPYC).", "r²SCAN+rVV10 relaxation of a slab, 5 runs (32 to 80 atoms): 56 to 1,567 s each on 16 vCPUs (AMD EPYC, Intel Xeon).", "r²SCAN+rVV10 levels of a slab (80 atoms): 78 s on 16 vCPUs (AMD EPYC)."]}